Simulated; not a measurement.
{"formula": "V3Si", "space_group": "Pm-3n", "property": "the elastic constants, and the bulk, shear and Young's moduli", "method": {"name": "small strains, starting from the crystal as relaxed in LDA", "program": "our DFT code", "run_in": "LDA", "as_run": ["Our DFT code strained the relaxed crystal, in LDA."], "in_general": "The cell is strained slightly along each independent direction, its atoms are relaxed, and the elastic constants are read from the stresses, in the ground state's own method and magnetic order. The moduli are Hill's means for a dense polycrystal at 0 K. They say how a perfect crystal gives at first, and nothing of when it yields or breaks. Our DFT code, VASP or ABINIT gives the forces and stresses, and our own scripts fit the constants to them. Outside our DFT code they also relax the atoms, and they correct VASP's stress for its cutoff."}, "notes": ["Our DFT code strained the relaxed crystal, in LDA."], "caution": "Some of these results are doubtful; see the notes after them.", "structure": {"cell": {"a": 4.606}, "sites": [["V", "6c", 0.25, 0, 0.5], ["Si", "2a", 0, 0, 0]], "relaxed_in": "LDA", "starting_structure": "a measured one from the Crystallography Open Database"}, "values": {"bulk_modulus_in_GPa": 224, "shear_modulus_in_GPa": 44, "Young's_modulus_in_GPa": 123}, "notes_on_the_results": {"notes": ["Elastic constants in GPa (atoms relaxed under strains of about 2%): C₁₁ = 246, C₁₂ = 212, C₄₄ = 79.9.", "A polycrystal, by Hill's mean: bulk modulus 224 GPa, shear modulus 43.6 GPa, Young's modulus 123 GPa, Poisson's ratio 0.41. The crystal is so anisotropic that the mean is only a rough guide, since Reuss's and Voigt's bounds put the shear modulus between 32.4 and 54.8 GPa."]}, "run_times": {"this_calculation": ["Our DFT code, LDA relaxation in a fixed cell for the elastic constants, 2 runs (8 atoms, 15×15×15 k-mesh): 50 s (6 steps) and 86 s (8 steps) on 16 vCPUs."]}}